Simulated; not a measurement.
{"formula": "VB2", "space_group": "P6/mmm", "property": "the elastic constants, and the bulk, shear and Young's moduli", "method": {"name": "small strains, starting from the crystal as relaxed in PBE", "program": "our DFT code", "run_in": "PBE", "as_run": ["Our DFT code strained the relaxed crystal, in PBE."], "in_general": "The cell is strained slightly along each independent direction, its atoms are relaxed, and the elastic constants are read from the stresses, in the ground state's own method and magnetic order. The moduli are Hill's means for a dense polycrystal at 0 K. They say how a perfect crystal gives at first, and nothing of when it yields or breaks. Our DFT code, VASP or ABINIT gives the forces and stresses, and our own scripts fit the constants to them. Outside our DFT code they also relax the atoms, and they correct VASP's stress for its cutoff."}, "notes": ["Our DFT code strained the relaxed crystal, in PBE."], "structure": {"cell": {"a": 2.996, "c": 3.026}, "sites": [["V", "1a", 0, 0, 0], ["B", "2d", "1/3", "2/3", 0.5]], "relaxed_in": "PBE", "starting_structure": "a measured one from the Crystallography Open Database"}, "values": {"bulk_modulus_in_GPa": 285, "shear_modulus_in_GPa": 242, "Young's_modulus_in_GPa": 566}, "notes_on_the_results": {"notes": ["Elastic constants in GPa (atoms relaxed under strains of about 2%, x along a and y in the plane of a and b): C₁₁ = 682, C₁₂ = 121, C₁₃ = 125, C₃₃ = 485, C₄₄ = 224.", "A polycrystal, by Hill's mean: bulk modulus 285 GPa, shear modulus 242 GPa, Young's modulus 566 GPa, Poisson's ratio 0.17."]}, "run_times": {"this_calculation": ["Our DFT code, PBE relaxation in a fixed cell for the elastic constants, 2 runs (3 atoms, 15,000 k-points, 1 step): 3 s each on 4 vCPUs (AMD EPYC).", "Our DFT code, PBE relaxation in a fixed cell for the elastic constants, 2 runs (3 atoms, 15,000 k-points, 3 steps): 9 to 21 s each on 16 vCPUs.", "Together these used 8.4 vCPU-minutes."]}}